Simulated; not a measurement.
{"step": "Al(acac)(CH3)* → Al(CH3)* + acac*", "abbreviations": {"acac": "acetylacetonate, C5H7O2"}, "face": "Ni(111)", "about": "Part of a network of reactions for the thermal atomic layer deposition of Ni on itself. The slab was cut from the crystal at rev-vdW-DF2's lattice (a = 3.497 Å), and is 6.1 Å thick, with its lowest 50% of atoms held. It's a magnet in rev-vdW-DF2, with up to 0.7 μB on an atom, and the learned potentials that proposed its structures take no spin. In rev-vdW-DF2's tests of this slab with Cl, CO and an adatom, a finer k-mesh than the energies' moved an energy of adsorption by up to 0.01 eV (0.8%), a wider cell (where the site was the same) by 0.007 eV (0.4%), and more held layers by 0.01 eV (0.6%), where the percentages are of those energies' mean size. r²SCAN+rVV10 makes the clean slab a stronger magnet than rev-vdW-DF2 does (0.81 μB an atom against 0.65), and can stand apart on it: counted from CH₄ and H₂, it puts a C atom 0.48 eV higher, against at most 0.13 on the pure metals without spin.", "method": "Plane-wave PAW DFT in our DFT code. rev-vdW-DF2 made the structures and vibrations, from starts that learned potentials proposed, and r²SCAN+rVV10, optB88-vdW and RPBE are single points on those structures. optB88-vdW is close kin to rev-vdW-DF2, so their agreement shows little, and RPBE has no dispersion, so it binds large fragments too weakly. A star marks what is adsorbed. Each fragment is alone in its cell on a clean face, where a film that grows is crowded and rough. Energies are electronic, with no zero-point energy unless they say so. The slab is Ni64, with its lowest 32 atoms held, in a cell of 0.85 nm² by 22.5 Å, with a dipole correction. Its k-mesh is 2×2 shifted for structures and 3×3 shifted for energies, which are extrapolated from a Gaussian smearing of 0.2 eV. Each energy had a search for lower electronic states. rev-vdW-DF2's also tested for a magnet, and the other methods have spin only where it found one. Wavenumbers are with the slab held still, so by the reduced mass the stretch of a bond to one of its atoms is too low, by up to about half where that atom is much the lighter. Reactants and products are each at their lowest found, and apart, from runs that aren't among those timed here. Atoms count as bonded within 1.22 times the sum of their covalent radii plus 0.1 Å, and hollows of different stacking aren't told apart.", "search": "The learned potential PET-MAD began 32 scans, and refined the lowest, which it also tried at 24 other places. Another learned potential climbed from 32 copies of the lowest tops. DFT tried 2 of the lowest paths, and a lower one may exist. Moves between sites and conformers are taken to be faster than the step. One calculator jumped between all these structures, which is the likely cause of any warning on its trajectory's energy.", "known_errors": ["Against 15 barriers of small molecules on Ru, Rh, Ir and NiAl, derived from measurements (three are those of functionals that match molecular beams, one of them RPBE), the mean absolute error was 0.41 eV (46% of the mean size) in rev-vdW-DF2, 0.50 (55%) in r²SCAN+rVV10, 0.35 (39%) in optB88-vdW and 0.16 (18%) in RPBE. On average rev-vdW-DF2 put the 7 from the gas 0.56 eV (77%) too low, the 5 splittings on the surface 0.29 eV (31%) too low and the 3 recombinations 0.28 eV (22%) too high. In rev-vdW-DF2, 29 differences between them of over 0.2 eV (0.87 on average) were 58% off, and 86% had the right sign. So rev-vdW-DF2 missed our pass mark (0.2 eV and 25%, with differences under 50% off and 85% right in sign). RPBE met it. Trends between faces are barely tested. No measured case had a halogen, a precursor or a large ligand, or was on Mo or a silicide.", "In all 26 whole reactions that were checked against tabulated enthalpies (of metal halides, carbonyls and RuO₄), all four methods put the way from the gaseous precursor to the film too far uphill, by a mean 1.6 to 1.9 eV a molecule (47% to 57% of the mean size). Their spread doesn't show this error, and how it's shared among the steps is unknown.", "A random 162 steps were searched again on PET-MAD alone, about three times as hard and from another seed. In rev-vdW-DF2 its top was over 0.1 eV lower (about 14% of a typical barrier) in 24, and that much higher in 11. Only 10 of the lower ones were converged saddles that lead to the products, and those were at most 0.5 eV lower.", "As a test of the program alone, VASP made r²SCAN+rVV10 single points on the same structures for 1099 steps of smaller fragments without spin. Its barriers differed from our DFT code's by a mean 0.004 eV (0.6% of their mean size), and by at most 0.03."], "outcome": "The top is a saddle that was converged on DFT's forces, with a negative curvature along its mode. DFT relaxations from its two sides gave the structures before and after it. Those could stop at 0.05 eV/Å, so either may be a shelf and no true minimum.", "top_above_the_reactants_eV": {"rev-vdW-DF2": 1.08, "r²SCAN+rVV10": 0.92, "optB88-vdW": 1.16, "RPBE": 1.11, "range": "0.24 eV, 22% of their mean size (0.24 eV without RPBE)"}, "reaction_energy_eV": {"rev-vdW-DF2": 0.92, "r²SCAN+rVV10": 0.82, "optB88-vdW": 1.02, "RPBE": 0.83, "range": "0.20 eV, 22% of their mean size (0.20 eV without RPBE)", "signs": "agree"}, "rates": {"about": "By transition-state theory, at kT/h over the highest in free energy of the top and the two sides, with no tunnelling, diffusion or count of equivalent paths. Where two fragments meet, a constant is per site, and is to be multiplied by both coverages. The adsorbate's atoms vibrate harmonically on a rigid slab, with imaginary modes and those under 50 cm⁻¹ raised to that, which understates the entropy of what is loosely bound.", "°C": [200, 300, 400], "forward": {"rev-vdW-DF2_zero_point_change_to_the_top_eV": -0.04, "rev-vdW-DF2_prefactor_over_the_top_at_300_°C_per_s": "8.7e+12", "log10_rate_constant_per_s": {"rev-vdW-DF2": [1.7, 3.7, 5.1], "r²SCAN+rVV10": [3.5, 5.2, 6.4], "optB88-vdW": [0.9, 3.0, 4.6], "RPBE": [1.5, 3.5, 5.0], "range": [2.6, 2.2, 1.8], "range_without_RPBE": [2.6, 2.2, 1.8]}}, "backward": {"rev-vdW-DF2_zero_point_change_to_the_top_eV": -0.02, "rev-vdW-DF2_prefactor_over_the_top_at_300_°C_per_s": "2.1e+12", "log10_rate_constant_per_s": {"rev-vdW-DF2": [10.7, 11.0, 11.2], "r²SCAN+rVV10": [11.4, 11.6, 11.7], "optB88-vdW": [11.0, 11.2, 11.4], "RPBE": [9.5, 10.0, 10.4], "range": [1.9, 1.6, 1.3], "range_without_RPBE": [0.7, 0.6, 0.5]}}}, "in_rev-vdW-DF2": {"apart": {"Al(acac)(CH3)*": "Al to 3 Ni; C to 1 Ni (×3); O to 1 Ni (×2)", "Al(CH3)*": "Al to 3 Ni", "acac*": "C to 1 Ni (×2); O to 2 Ni (×2); C to 2 Ni"}, "along_the_path": {"before": {"eV_against_the_top_on_the_structures_mesh": -1.06, "parting_Al1–O19_Å": 1.82, "bonded": "Al to 3 Ni; C to 1 Ni (×3); O to 1 Ni"}, "top": {"eV_against_the_top_on_the_structures_mesh": 0.0, "parting_Al1–O19_Å": 2.68, "bonded": "Al to 4 Ni; C to 1 Ni (×2); O to 2 Ni (×2); C to 2 Ni"}, "after": {"eV_against_the_top_on_the_structures_mesh": -0.02, "parting_Al1–O19_Å": 3.15, "bonded": "Al to 3 Ni; C to 1 Ni (×2); O to 2 Ni (×2); C to 2 Ni"}}, "at_the_top": {"bonds_to_the_slab_Å": {"Al1–Ni(s)": [2.3, 2.3, 2.65, 2.86], "C10–Ni(s)": [2.0], "O11–Ni(s)": [1.96, 2.07], "C12–Ni(s)": [2.19, 2.23], "C14–Ni(s)": [2.0], "O19–Ni(s)": [1.99, 2.15]}, "own_bonds_Å": {"Al1–C2": 1.96, "C6–C10": 1.51, "C10–O11": 1.35, "C10–C12": 1.46, "C12–C14": 1.46, "C14–C15": 1.51, "C14–O19": 1.35}, "bader_charge_e": 0.13, "bader_charges_e": {"Al1": 1.85, "C2": -0.72, "C6": 0.03, "C10": 0.52, "O11": -1.03, "C12": -0.14, "C14": 0.51, "C15": 0.02, "O19": -1.08}, "work_function_eV": {"clean": 5.33, "with_it": 4.12}, "d_band_centre_of_the_bonded_atoms_when_clean_eV": -1.46, "moment_of_the_cell_μB": {"clean": 41.45, "with_it": 39.73}, "largest_move_of_a_slab_atom_Å": 0.21, "wavenumbers_cm-1": "76i 64 78 83 106 110 127 159 162 182 200 216 231 252 255 285 334 366 381 457 470 546 612 625 633 645 808 825 886 939 972 988 992 1098 1156 1177 1215 1224 1337 1341 1362 1391 1395 1402 1406 1415 1417 2902 2907 2934 2965 2970 3013 3017 3018 3024 3034", "structure_Å": "Al1 0.00 0.00 1.84; C2 -0.03 -0.03 3.80; H3 -0.26 -1.04 4.18; H4 0.96 0.27 4.19; H5 -0.78 0.67 4.19; C6 1.36 6.28 2.94; H7 2.32 6.80 3.03; H8 1.06 5.90 3.94; H9 0.59 7.00 2.61; C10 1.44 5.12 1.98; O11 0.26 4.55 1.67; C12 2.67 4.32 1.95; H13 3.52 4.82 2.42; C14 2.73 2.87 2.00; C15 3.73 2.22 2.93; H16 3.94 1.19 2.61; H17 4.68 2.78 2.96; H18 3.30 2.19 3.95; O19 1.62 2.14 1.75; Ni(s) -1.67 -1.00 0.05; Ni(s) 0.80 -1.06 -0.04; Ni(s) -0.55 1.11 -0.10; Ni(s) 1.99 1.09 0.10; Ni(s) 2.07 5.44 0.11; Ni(s) 0.64 3.20 0.14; Ni(s) -0.49 5.42 0.08; Ni(s) 3.29 3.28 0.12"}}, "run_times": ["a search for a fragment's poses with the learned potential PET-MAD (83 atoms): 637 s on 16 vCPUs (AMD EPYC).", "a search for a step's saddles with the learned potential PET-MAD (83 atoms): 1,540 s on 16 vCPUs (Intel Xeon).", "rev-vdW-DF2 search for a saddle and its ends in our DFT code, with the learned potential PET-MAD choosing the steps, 2 runs (83 atoms): 753 to 3,139 s each on 16 vCPUs (AMD EPYC).", "rev-vdW-DF2 relaxation of a slab in our DFT code (64 atoms): 78 s on 16 vCPUs (AMD EPYC).", "rev-vdW-DF2 single point on a slab in our DFT code, with a search for lower electronic states, 3 runs (64 to 83 atoms): 145 to 442 s each on 16 vCPUs (AMD EPYC, Intel Xeon).", "r²SCAN+rVV10 single point on a slab in our DFT code, with a search for lower electronic states, 2 runs (64 to 83 atoms): 393 to 550 s each on 16 vCPUs (AMD EPYC, Intel Xeon).", "optB88-vdW single point on a slab in our DFT code, with a search for lower electronic states, 2 runs (64 to 83 atoms): 158 to 328 s each on 16 vCPUs (AMD EPYC, Intel Xeon).", "RPBE single point on a slab in our DFT code, with a search for lower electronic states, 2 runs (64 to 83 atoms): 144 to 316 s each on 16 vCPUs (Intel Xeon).", "searches for saddles and their ends with a learned potential, and not DFT (83 atoms): 27 s on one shared H100.", "rev-vdW-DF2 force constants of an adsorbate by finite differences in our DFT code, 4 runs (83 atoms): 601 to 2,705 s each on 16 vCPUs (AMD EPYC, Intel Xeon)."]}